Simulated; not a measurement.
{"formula": "Na2CdGe2Se6", "space_group": "Cc", "property": "the gap and the moments in a hybrid functional", "method": {"name": "a hybrid functional, starting from the crystal as relaxed in r²SCAN+rVV10", "program": "dft", "settings": {"hybrid": "r2SCAN0"}, "run_in": "r²SCAN0", "as_run": ["The DFT code calculated the crystal as relaxed in r²SCAN+rVV10, with no atom moved, in r²SCAN0, which has 25% exact exchange at every range, with the rest of exchange and correlation from r²SCAN."], "in_general": "Bands and any moments are made self-consistent in the hybrid from the ground state's magnetic order, with atoms held and without spin–orbit coupling. The less a crystal screens, the more exact exchange it needs. In our tests against 125 nonmagnetic solids' measured gaps, HSE06 was mostly nearer where PBE0 gave under 5 eV, which averaged 0.5 too wide. PBE0 was nearer above. Beyond 6.5 eV both fell short. The DFT code gives the levels and the moments, and our own scripts find the band edges among them."}, "notes": ["The DFT code calculated the crystal as relaxed in r²SCAN+rVV10, with no atom moved, in r²SCAN0, which has 25% exact exchange at every range, with the rest of exchange and correlation from r²SCAN."], "structure": {"cell": {"a": 7.542, "b": 13.22, "c": 12.11, "beta": 98.49}, "sites": [["Na", "4a", 0, 0.0042, 0], ["Na", "4a", 0.1095, 0.3009, 0.633], ["Cd", "4a", 0.1692, 0.2515, 0.2906], ["Ge", "4a", 0.0483, 0.3599, 0.0106], ["Ge", "4a", 0.3589, 0.0228, 0.7623], ["Se", "4a", 0.0892, 0.0581, 0.2732], ["Se", "4a", 0.1279, 0.4333, 0.8438], ["Se", "4a", 0.3158, 0.3449, 0.1322], ["Se", "4a", 0.3433, 0.1884, 0.8182], ["Se", "4a", 0.3755, 0.2865, 0.4835], ["Se", "4a", 0.3898, 0.0034, 0.0697]], "relaxed_in": "r²SCAN+rVV10", "starting_structure": "a measured one from the Crystallography Open Database"}, "values": {"band_gap_by_r²SCAN0_in_eV": 3.35}, "notes_on_the_results": {"notes": ["Band gap (r²SCAN0): 3.35 eV, direct, at Γ. r²SCAN+rVV10's own gap is 1.91 eV, and direct."]}, "run_times": {"this_calculation": ["r²SCAN0 single point with band energies (22 atoms, 18 k-points, bands at 4 k-points): 62 s on 32 vCPUs (AMD EPYC)."]}}